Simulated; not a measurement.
{"formula": "Tl2AcPu3O12", "space_group": "C2/m", "property": "Bader charges", "method": {"name": "r²SCAN+U (U = 1 eV on Pu), with Bader's analysis of the density", "program": "our DFT code", "known_error": "In our tests on over 100 crystals, our DFT code's and VASP's mean charges of an element differed by 0.01 e in the median, and by about 0.3 e at most, in perchlorates, where our DFT code's match a calculation with all the electrons."}, "notes": ["Sites are numbered by element in the order of the structure's list, and are given only where an element's atoms differ by 0.05 e or more.", "A Bader charge is not an oxidation state: in a salt it's usually smaller, and in an alloy it also counts how the atoms share the space.", "Our own script averages the atoms' charges, and gives any maximum of the density on a bond between two like atoms of a non-metal or metalloid to those atoms.", "The values leave out spin–orbit coupling.", "The remaining notes are on the crystal's structure and ground state.", "With spin–orbit coupling a gap in r²SCAN+U is usually too narrow, so it needn't be nearer the real one than the gap without.", "r²SCAN+U can choose the wrong magnetic order, or give one to a crystal that really has none.", "With a U, an order of the f orbitals can distort a crystal far more than it really does."], "caution": "The crystal's structure or ground state is in some doubt; see the notes after the results.", "values": {"mean_charges_e": {"Tl": 0.85, "Ac": 2.36, "Pu": 2.73, "O": -1.02}, "charges_of_unlike_sites_e": {"Pu1": 2.76, "Pu2": 2.71, "O1": -0.93, "O2": -1.16, "O3": -1.1, "O4": -0.92}, "mean_basin_volumes_Å3": {"Tl": 31.8, "Ac": 20.6, "Pu": 14.0, "O": 15.3}}, "structure": {"cell": {"a": 11.952, "b": 8.101, "c": 7.114, "beta": 115.81}, "sites": [["Tl", "4i", 0.3826, 0, 0.5961], ["Ac", "2a", 0, 0, 0], ["Pu", "2c", 0, 0, 0.5], ["Pu", "4e", 0.25, 0.25, 0], ["O", "4i", 0.1393, 0, 0.4473], ["O", "4i", 0.2422, 0, 0.1015], ["O", "8j", 0.0701, 0.1734, 0.7381], ["O", "8j", 0.1512, 0.2938, 0.1309]], "relaxed_in": "r²SCAN+U (U = 1 eV on Pu)", "starting_structure": "a calculated one from the Alexandria database"}, "ground_state": {"method": "r²SCAN+U", "program": "our DFT code", "energy_above_hull_meV_per_atom": 158, "magnetic_order": "ferrimagnetic", "kind_of_order_is_decided_in_this_method": false}, "notes_on_the_results": {"notes": ["The remaining notes are on the crystal's structure and ground state.", "The crystal's relaxation began in space group R-3m with 18 atoms in the primitive cell, and didn't keep that symmetry.", "The ground state's moments on plutonium are the spins alone, without the orbital moments that spin–orbit coupling brings. The real moments on plutonium, and their order, may be quite different, or they may vanish.", "The magnetic order is undecided, since the lowest states are too close to rank with confidence.", "The gap depends on the order: in r²SCAN+U and on the same k-points, another state, with opposed spins and no net moment, has a gap that is 0.05 eV wider."]}, "run_times": {"this_property": ["Our DFT code, r²SCAN+U single point with Bader charges (18 atoms, 144 k-points, spin-polarised): 2.7 min on 16 vCPUs (Intel Xeon)."]}}